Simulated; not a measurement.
{"formula": "RbLiBr2", "space_group": "Cmcm", "property": "large polarons", "method": {"name": "r²SCAN+rVV10, by Fröhlich's model and Feynman's solution of it, from the band masses, the Born charges and the vibrations at Γ, with the response to a field in r²SCAN", "program": "dft", "known_error": "In our tests on six simple semiconductors and halides, the electrons' coupling lay within 20% of the value that follows from measurements in five (listed by Devreese, arXiv:cond-mat/0004497) and was half of it in CuCl (whose measured phonon we took from memory), and holes, edges of d or f bands and compounds of Pb, Bi or Po weren't tested."}, "notes": ["Spin–orbit coupling is left out. Where an edge is made of the levels of Br, other than s levels, it can change that carrier's mass severalfold, and the other values change with the mass.", "Masses are in electron masses, at the polar phonons' energy from each band edge, and α is the Fröhlich coupling. The model leaves out short-range forces, which can trap a carrier whatever its α.", "The remaining notes are on the crystal's structure and ground state.", "The gap of a halide in r²SCAN+rVV10 is typically 25 to 35% too narrow, by our tests."], "caution": "Some of these results are doubtful; see the notes after them.", "structure": {"cell": {"a": 4.334, "b": 15.041, "c": 7.524}, "sites": [["Rb", "4c", 0, 0.3733, 0.25], ["Li", "4c", 0, 0.1083, 0.25], ["Br", "4a", 0, 0, 0], ["Br", "4c", 0, 0.6962, 0.25]], "relaxed_in": "r²SCAN+rVV10", "starting_structure": "a measured one from the Crystallography Open Database"}, "values": {"electron_frohlich_coupling": null, "electron_polaron_binding_meV": null, "electron_polaron_mass_m_e": null, "hole_frohlich_coupling": null, "hole_polaron_binding_meV": null, "hole_polaron_mass_m_e": null, "mean_longitudinal_polar_phonon_meV": null}, "ground_state": {"method": "r²SCAN+rVV10", "program": "dft", "energy_above_hull_meV_per_atom": 1, "magnetic_order": "none"}, "notes_on_the_results": {"notes": ["A polar vibration is so soft that the coupling depends on small errors in the forces. The lowest polar one lies at 7i cm⁻¹, and its kinetic energy is 72% Br and 28% Rb. Adding (2.5 meV)² to the square of each vibration's energy changes the coupling by more than our limit of 8%.", "ε∞ is 2.64 and ε₀ is too large to be sure of, and 1/ε∞ − 1/ε₀, as a mean over directions, is 0.364. The longitudinal polar modes that screen most lie between 1 and 44 meV. One mean stands for them only roughly. Of all this, only ε∞ counts as a value.", "Electrons, at Γ: the conductivity mass is 0.38, and α uses ⟨√m⟩² = 0.38. Summed over the polar modes, α is 12.76, and with a mean phonon of 6 meV the length √(ħ/2mω) is 39.6 Å. The polaron is bound by 130 meV, and its mass is 140. The polaron's binding and mass are unsure, since so strongly coupled a carrier may well trap itself and hop, which a large polaron's model doesn't describe. None of these numbers for the electrons counts as a value, since they rest on that soft vibration.", "Holes, at Γ: the conductivity mass is 1.1, and α uses ⟨√m⟩² = 2.6. Summed over the polar modes, α is 27.51, and with a mean phonon of 7 meV the length √(ħ/2mω) is 14.3 Å. The polaron is bound by 603 meV, and its mass is 430000. With the band's anisotropy, the coupling is taken to add to the polaron's mass as α = 66.16 would in a round band. By direction and band, the masses run from about 0.39 to 23 or more, so one mass stands for them only roughly. The polaron's binding and mass are unsure, since so strongly coupled a carrier may well trap itself and hop, which a large polaron's model doesn't describe. None of these numbers for the holes counts as a value, since they rest on that soft vibration.", "The lowest vibration at Γ, at 7i cm⁻¹, is too near zero to tell whether the crystal would distort."]}, "run_times": {"this_property": ["r²SCAN+rVV10 finite-difference Γ-point phonons with their ground state (8 atoms, 48 k-points): 24 s on 16 vCPUs (AMD EPYC).", "r²SCAN DFPT permittivity and Born charges with their ground state (8 atoms, 48 k-points, further k-points of its own for the field's response): 10 s on 16 vCPUs (AMD EPYC).", "r²SCAN+rVV10 single point with band energies (8 atoms, 48 k-points, bands at 56 k-points): 10 s on 4 vCPUs (AMD EPYC).", "Together these used 9.7 vCPU-minutes."]}}